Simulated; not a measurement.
{"formula": "TaGe2", "space_group": "I4/mmm", "property": "optical response and colour of a metal", "method": {"name": "r²SCAN", "program": "dft", "known_error": "In our tests on 21 metals, its reflectance near 633 nm missed the measured one by 4 percentage points in the median, but by 19 to 28 in copper, TiN and AuAl₂, and in an earlier test by 38 in VN."}, "notes": ["The spectrum is that of independent particles, without local fields or spin–orbit coupling. The free electrons' damping isn't calculated, but taken as 0.1 eV. The transitions between bands are smeared by 0.1 eV, and their lifetimes, which would smooth peaks and dips, are left out.", "A reflectance is a flat surface's at normal incidence, and the colour is that of its mirror reflection in daylight. They and ε are means over polarisations. The film is free-standing and has that mean ε, and the sunlight is AM1.5G. The sphere is far smaller than the wavelength, and a value for a range is a mean over photon energy. The dip is the lowest clear local minimum from 390 to 750 nm, and its place is only rough.", "The lowest plasmon is taken as the first energy at which ε₁ rises through zero with an ε₂ under 2, or under 5 if that zero is sharp. The strongest peak of energy loss can lie far higher. Over 8 eV ε₁ often grazes zero, so the plasmon can be many eV wide, and another zero could have counted. Its energy hasn't been tested against measurement."], "caution": "The crystal's structure or ground state is in some doubt; see the notes after the results.", "structure": {"cell": {"a": 3.378, "c": 8.457}, "sites": [["Ta", "2a", 0, 0, 0], ["Ge", "4e", 0, 0, 0.3362]], "relaxed_in": "r²SCAN", "starting_structure": "a calculated one from the Alexandria database"}, "values": {"unscreened_plasma_energy_of_free_electrons_eV": 5.83, "least_unscreened_plasma_energy_over_polarisations_eV": 4.85, "polarisation_of_plasmon_and_onset": "across c", "lowest_plasmon_eV": 19.57, "interband_onset_eV": null, "reflectance_percent": {"450 nm": 57, "550 nm": 53, "633 nm": 53, "650 nm": 54}, "permittivity_at_633_nm": {"ε1": 5.9, "ε2": 24}, "dip_in_reflectance": {"wavelength_nm": 580, "reflectance_percent": 52}, "interband_ε2": {"0.5 eV": 10, "0.75 eV": 15, "1 eV": 18, "1.25 eV": 27, "1.5 eV": 33, "2 eV": 24, "3 eV": 24, "5 eV": 13}, "colour_CIELAB": {"L*": 78, "a*": 1, "b*": -4, "C*": 4}, "sunlight_absorbed_by_an_opaque_piece_percent": 42, "daylight_through_a_10_nm_film_percent": 17, "width_of_hyperbolic_range_eV": 0.0, "absorption_of_a_small_sphere_in_water_um2_per_um3": {"400 to 700 nm": 9.2, "700 to 1350 nm": 4.5}, "mean_interband_ε2_from_800_to_2500_nm": 21}, "ground_state": {"method": "r²SCAN", "program": "dft", "energy_above_hull_meV_per_atom": 77, "magnetic_order": "none"}, "notes_on_the_results": {"notes": ["The free electrons' plasma energy is 5.83 eV (6.3 across c and 4.8 along c). The plasmon is given for light polarised across c, where the crystal conducts best. That polarisation's ε₁ first rises through zero at 1.11 eV, but with an ε₂ of 20 that is too damped to count as a plasmon. The lowest zero that is sharp, or has little loss, is the plasmon at 19.57 eV.", "Up to 8 eV, the mean ε₂ of the transitions between bands has local peaks of 34 at 1.4 eV, 28 at 2.6 eV and 22 at 6.2 eV. For light polarised across c, the ε₂ of the transitions between bands is already over 1 at 0.3 eV, the lowest energy that is looked at, so no onset is given. A clear window, in which it stays under 1 just above the plasmon, is looked for only where the plasmon lies under 5 eV.", "At 633 nm, depending on the polarisation, it reflects 50% across c and 59% along c, a contrast of 9 points.", "The absorption of a small sphere of it in water has no strong, clear peak between 0.5 and 5 eV, but rises to 35 μm² per μm³ by 5 eV. The sphere's plasmon needs ε₁ near −3.5 and a small ε₂.", "From 4.46 eV to 5.27 eV, ε₁ is negative for one polarisation and positive for another, and that is the widest of several such stretches. But to count as hyperbolic it has to be larger in size than ε₂ in both, and no such range is 0.05 eV wide. Within that stretch it comes nearest at 4.64 eV, where ε is −0.55 + 14i across c and 2.4 + 12i along c.", "The remaining notes are on the crystal's structure and ground state.", "Another structure of this formula, a measured one (COD 1528656) in space group P6_222, lies 51 meV per atom below the crystal."]}, "run_times": {"this_property": ["r²SCAN single point with independent-particle optics (3 atoms, 1,200 k-points, 300-point k-mesh for the optics, 42 bands, k·p interpolation between the k-points): 23 s on 4 vCPUs (AMD EPYC)."]}}